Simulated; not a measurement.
{"formula": "Mg3Sb2", "space_group": "P-3m1", "property": "an insulator's gap by self-consistent GW, the same whatever the starting functional", "method": {"name": "QSGW, starting from the crystal as relaxed in r²SCAN+rVV10", "program": "VASP 6.6.1; our DFT code", "as_run": ["QSGW, by VASP on top of our DFT code's G₀W₀, on the structure that r²SCAN+rVV10 relaxed in our DFT code, without spin–orbit coupling or phonons. Starting from HSE06, the levels and orbitals are iterated in both G and the screening."], "by_quantity": ["band gap, least direct gap: QSGW"], "in_general": "Quasiparticle self-consistent GW iterates the levels and orbitals until they reproduce themselves, so it doesn't depend on the starting functional. Its screening lacks the attraction between electrons and holes and is too weak, so its gaps were 0.55 eV wider than measured ones on average over 154 crystals (Großmann and colleagues, 2025). Spin–orbit coupling and phonons, which both narrow gaps, are left out. Our DFT code calculates the first step and VASP the further cycles. Our own scripts extrapolate the first step in plane waves and k-points, add the cycles' change, corrected for their coarse mesh, and interpolate onto denser bands."}, "notes": ["QSGW, by VASP on top of our DFT code's G₀W₀, on the structure that r²SCAN+rVV10 relaxed in our DFT code, without spin–orbit coupling or phonons. Starting from HSE06, the levels and orbitals are iterated in both G and the screening.", "Spin–orbit coupling on Sb can narrow the gap by tenths of an eV or more where its p or d states form a band edge, above all a degenerate one."], "structure": {"cell": {"a": 4.554, "c": 7.216}, "sites": [["Mg", "1a", 0, 0, 0], ["Mg", "2d", "1/3", "2/3", 0.3666], ["Sb", "2d", "1/3", "2/3", 0.7721]], "relaxed_in": "r²SCAN+rVV10", "starting_structure": "a measured one from the Crystallography Open Database"}, "values": {"band_gap_by_QSGW_in_eV": 1.09, "least_direct_gap_by_QSGW_in_eV": 2.23}, "notes_on_the_results": {"notes": ["Band gap by QSGW: 1.09 eV, indirect, from Γ to a point near k = (0.44, 0, 0.33). The least direct gap is 2.23 eV, at Γ. In r²SCAN+rVV10 the conduction-band bottom lies elsewhere, at K. Here k is in the reciprocal axes of the conventional cell.", "Between the two edge states HSE06 gives a gap of 0.62 eV, one step of GW from it gives 0.97 and QSGW gives 1.09."], "on_the_method": {"caveats": ["The numerical error is about ±0.12 eV, its largest part from the first step's extrapolations."], "uncertainty_of_the_calculation": {"band gap": "0.12 eV"}}}, "run_times": {"this_calculation": ["Our DFT code, G₀W₀@HSE06 quasiparticle energies with their ground state (5 atoms, 48 k-points, 324 bands, 100 eV screening cutoff): 2.7 min on 4 vCPUs (AMD EPYC).", "Our DFT code, G₀W₀@HSE06 quasiparticle energies with their ground state (5 atoms, 108 k-points, 324 bands, 100 eV screening cutoff): 3.0 min on 16 vCPUs (AMD EPYC).", "Our DFT code, G₀W₀@r²SCAN quasiparticle energies with their ground state, 4 runs (5 atoms, 9 k-points): from 8 s (324 bands, 100 eV screening cutoff) to 2.7 min (1,270 bands, 260 eV screening cutoff) on 4 vCPUs (AMD EPYC), summing to 3.8 min.", "Our DFT code, r²SCAN+rVV10 single point with band energies, 2 runs (5 atoms, 240 k-points): 3 s (bands at 2 k-points) and 5 s (bands at 25 k-points) on 4 vCPUs (AMD EPYC)."]}}